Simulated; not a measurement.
{"material": "amorphous Ge₁₁In₁₁Te₇₈", "family": "selector and phase-change alloys", "design": {"base": "Te", "second": "In", "second_percent": 11, "third": "Ge", "third_percent": 11, "fourth": null, "fourth_percent": 0}, "nominal_atomic_percent": {"Ge": 11.0, "In": 11.0, "Te": 78.0}, "method": "One cell of this glass, which learned potentials quenched from the melt and DFT then relaxed. One cell's values scatter about the glass's. The melts were cooled under a load, which was chosen to bring six trial glasses near their measured densities. So fast a quench leaves more disorder than a real glass has, and the composition may really crystallise or unmix. VASP then calculated the cells in r²SCAN+rVV10 at one k-point, without spin. A cell counts as relaxed if no force is over 0.15 eV/Å. A learned potential proposes how the ions follow a strain or a field, and directions in which it slides are pinned. That can leave one cell's modulus a fifth too high. The moduli are Voigt's averages, an upper bound. Neighbours are counted within 0.4 Å of the sum of their covalent radii but not across four-membered rings, and their means are over the atoms. The mean bond length averages each kind of bond's median. The formation energy is from the elements' crystals and molecules, whose runs had their own cutoff and k-meshes, with no correction. The electrons' responses are plain r²SCAN's. The spectrum is of independent electrons on a finer mesh, with the empty bands raised by HSE06's shift. Tauc's line is fitted where α is 100,000 to 400,000 per cm. The index is at 1550 nm, from that spectrum alone. The index leaves out the defects' absorption, below the Tauc gap or under 0.25 eV in r²SCAN. A nearly gapless cell's index can be a fifth from the others'.", "check_against_measurements": {"summary": "Against measurements on chalcogenide films and glasses, this method's mean error, and its root-mean-square error in a change, were: density 3% low and 4% (32 cases, and 1 with no value); Young's modulus 14% low and 20% (32 cases); index 7% high and 11% (18 cases); dielectric constant κ 4% high and 24% (8 cases, and 2 with no value); Tauc gap 22% low and 29% (27 cases). Over amorphous materials of all sorts, they were 1% high and 2% for 50 bond lengths, and 1% high and 13% for 53 coordination numbers. Between like materials the Tauc gap did no better than predicting no change. There were too few cases to judge dielectric constant κ. No formation energy or thermal conductivity was compared.", "properties": {"density": {"bar": "met", "least_change_taken_as_resolved": "10%"}, "Young's modulus": {"bar": "missed, with an error in a change of 20%, against a bar of 13% and 44% for predicting no change", "least_change_taken_as_resolved": "22%"}, "refractive index": {"bar": "missed, with an error in a change of 11%, against a bar of 3.5% and 22% for predicting no change", "least_change_taken_as_resolved": "13%"}, "mean bond length": {"bar": "missed, with an error in a change of 2.7% among films, against a bar of 2% and 22% for predicting no change", "least_change_taken_as_resolved": "4%"}, "mean coordination number": {"bar": "missed, with an error in a change of 13% (15% among films), against a bar of 10% and 69% for predicting no change", "least_change_taken_as_resolved": "17%"}}, "failed": {"Tauc gap, between like materials": "an error in a change of 29%, against a bar of 9% and 24% for predicting no change"}}, "atoms_in_the_cell": {"Ge": 11, "In": 10, "Te": 76}, "density_g_per_cm3": 5.627, "mean_coordination": 2.701, "mean_bond_length_angstrom": 2.792, "formation_energy_ev_per_atom": -0.027, "failures": ["It gave no elastic constants. They came out unstable, which this method's noise can cause."], "structure_from_the_learned_potential": {"cubic_cell_side_angstrom": 14.97, "positions_angstrom": {"Ge": [[6.212, 2.437, 11.786], [7.756, 12.408, 3.103], [2.997, 9.148, 7.92], [13.18, 11.242, 13.872], [9.495, 3.289, 9.796], [11.032, 0.203, 7.745], [9.814, 6.906, 8.931], [0.09, 1.97, 9.564], [13.046, 6.288, 3.586], [14.6, 14.018, 7.034], [10.907, 13.409, 1.225]], "In": [[9.082, 1.445, 2.429], [12.305, 9.938, 2.035], [7.681, 13.929, 8.233], [0.675, 7.682, 10.16], [12.514, 2.815, 2.01], [2.899, 11.991, 5.369], [5.575, 11.505, 14.366], [10.568, 11.662, 10.646], [0.121, 9.395, 5.318], [1.769, 5.016, 7.905]], "Te": [[14.539, 8.381, 2.575], [4.995, 0.982, 14.957], [11.421, 9.362, 14.382], [8.713, 14.159, 10.952], [0.953, 0.53, 0.731], [11.236, 1.315, 10.119], [14.475, 1.017, 13.427], [10.544, 7.264, 3.865], [2.666, 2.826, 9.435], [9.354, 11.744, 14.865], [2.885, 9.307, 1.705], [4.678, 5.292, 0.24], [11.372, 12.572, 7.958], [9.487, 4.619, 12.055], [10.497, 3.476, 3.811], [14.323, 3.198, 5.829], [14.886, 2.021, 3.265], [3.086, 13.169, 7.989], [14.955, 12.22, 4.961], [7.661, 3.391, 0.368], [6.275, 14.081, 4.698], [10.774, 7.023, 11.338], [5.178, 8.937, 13.026], [0.552, 10.293, 13.161], [11.098, 8.773, 7.633], [8.422, 11.477, 7.187], [4.564, 0.454, 12.225], [10.602, 10.051, 4.169], [2.932, 12.593, 13.979], [13.378, 12.546, 1.27], [2.205, 6.521, 14.233], [1.794, 0.482, 6.783], [7.248, 7.34, 8.952], [7.284, 13.611, 0.68], [6.909, 7.148, 6.251], [8.213, 7.587, 14.729], [12.422, 9.515, 9.933], [3.023, 9.062, 5.296], [4.982, 10.582, 8.802], [2.857, 2.685, 0.446], [3.466, 10.279, 11.337], [12.243, 13.128, 12.376], [10.048, 13.806, 3.676], [4.658, 3.584, 6.395], [13.859, 13.474, 9.601], [0.654, 4.956, 1.06], [5.467, 10.41, 2.247], [12.887, 5.125, 0.39], [6.048, 10.689, 5.969], [5.192, 0.124, 8.638], [9.371, 5.445, 1.333], [6.719, 12.233, 11.556], [6.396, 1.497, 3.279], [6.965, 8.063, 2.229], [14.525, 7.712, 12.73], [6.927, 2.611, 9.277], [14.334, 3.909, 11.45], [3.322, 3.529, 3.956], [3.93, 13.337, 3.143], [8.456, 10.031, 11.506], [0.929, 14.915, 11.218], [1.829, 11.866, 1.483], [8.884, 0.931, 6.591], [3.354, 6.944, 9.289], [13.787, 7.075, 6.226], [10.379, 4.656, 7.776], [8.326, 1.68, 13.154], [2.432, 4.398, 11.819], [5.312, 4.87, 12.139], [7.168, 4.436, 5.749], [11.067, 0.903, 0.259], [1.12, 5.548, 5.208], [14.088, 5.493, 9.129], [12.792, 0.63, 5.868], [0.666, 10.051, 8.626], [4.585, 5.901, 3.027]]}}, "structure_relaxed_by_dft": {"cubic_cell_side_angstrom": 15.09, "positions_angstrom": {"Ge": [[6.215, 2.463, 11.8], [7.614, 12.578, 3.236], [2.984, 9.215, 8.075], [13.242, 11.394, 13.997], [9.653, 3.179, 9.848], [11.163, 0.149, 7.765], [9.861, 6.835, 9.128], [0.198, 1.911, 9.704], [13.267, 6.382, 3.478], [14.774, 14.093, 7.099], [10.849, 13.359, 1.261]], "In": [[9.49, 1.255, 2.909], [12.415, 10.075, 2.134], [7.724, 14.118, 8.262], [0.353, 7.839, 10.236], [13.008, 2.815, 1.616], [3.228, 12.074, 5.424], [5.62, 11.57, 14.481], [10.636, 11.809, 10.738], [0.086, 9.514, 5.569], [1.682, 5.108, 8.17]], "Te": [[14.706, 8.625, 2.707], [4.886, 0.902, 14.892], [11.524, 9.486, 14.568], [8.77, 14.317, 10.998], [0.934, 0.537, 0.563], [11.444, 1.251, 10.14], [14.029, 1.69, 14.176], [10.668, 7.223, 3.675], [2.776, 2.883, 9.51], [9.364, 11.645, 15.051], [2.775, 9.576, 1.819], [4.683, 5.306, 0.265], [11.344, 12.63, 8.023], [9.632, 4.424, 12.153], [10.977, 3.521, 3.535], [14.403, 3.143, 5.81], [0.064, 1.89, 3.309], [3.094, 13.286, 8.051], [0.185, 12.333, 5.066], [7.475, 3.374, 0.313], [6.298, 14.486, 4.71], [10.852, 6.916, 11.525], [5.299, 9.057, 13.012], [0.479, 10.352, 13.39], [11.125, 8.765, 7.85], [8.419, 11.717, 7.041], [4.546, 0.454, 12.147], [10.652, 9.974, 4.234], [2.989, 12.508, 13.871], [13.394, 12.695, 1.292], [2.291, 6.616, 14.332], [1.808, 0.475, 6.854], [7.264, 7.087, 8.982], [7.319, 13.629, 0.668], [7.265, 7.242, 6.263], [8.233, 7.627, 14.578], [12.406, 9.522, 10.162], [2.953, 9.085, 5.428], [5.027, 10.691, 8.813], [2.862, 2.666, 0.403], [3.527, 10.517, 11.414], [12.299, 13.295, 12.501], [10.142, 13.625, 3.788], [5.078, 3.738, 6.397], [14.011, 13.601, 9.71], [0.86, 5.198, 1.239], [5.505, 10.37, 2.19], [13.289, 5.576, 0.598], [5.982, 10.771, 5.981], [5.21, 0.157, 8.657], [9.289, 5.436, 0.931], [6.743, 12.435, 11.639], [6.729, 1.619, 3.024], [7.002, 8.064, 1.998], [14.614, 7.781, 12.926], [7.039, 2.591, 9.299], [14.536, 3.797, 11.749], [3.398, 3.605, 4.14], [3.962, 13.578, 3.138], [8.453, 10.216, 11.505], [1.03, 14.822, 11.04], [1.868, 12.191, 1.46], [9.019, 1.026, 6.656], [3.159, 7.089, 9.626], [13.869, 7.162, 6.428], [10.502, 4.627, 7.894], [8.256, 1.633, 13.257], [2.452, 4.421, 11.967], [5.384, 4.895, 12.24], [7.426, 4.609, 5.35], [10.651, 0.676, 0.372], [1.038, 5.582, 5.445], [14.141, 5.423, 9.364], [12.938, 0.513, 5.859], [0.693, 10.248, 8.791], [4.31, 5.979, 3.026]]}}, "run_times": ["melt and quench on a learned NEP in LAMMPS, and an anneal on PET-MAD-S 1.6, 6 runs (97 to 103 atoms): 732 to 1,036 s each on 4 vCPUs (AMD EPYC, Intel Xeon).", "r²SCAN+rVV10 relaxation in VASP, 6 runs (97 to 103 atoms): 687 to 2,102 s each on 16 vCPUs (AMD EPYC, Intel Xeon).", "r²SCAN response to a field in VASP, 3 runs (97 to 102 atoms): 2,881 to 6,570 s each on 16 vCPUs (AMD EPYC).", "r²SCAN+rVV10 force constants in VASP, 2 runs (97 to 102 atoms): 888 to 900 s each on 16 vCPUs (AMD EPYC, Intel Xeon).", "r²SCAN+rVV10 elastic constants in VASP, 5 runs (97 to 103 atoms): 938 to 1,546 s each on 16 vCPUs (AMD EPYC, Intel Xeon).", "HSE06 levels in VASP, 4 runs (97 to 103 atoms): 178 to 271 s each on 16 vCPUs (AMD EPYC, Intel Xeon).", "r²SCAN optical spectrum in VASP, 4 runs (97 to 103 atoms): 504 to 1,218 s each on 16 vCPUs (AMD EPYC).", "r²SCAN response to a field in VASP, with no result: 154 s on 16 vCPUs (AMD EPYC).", "r²SCAN+rVV10 elastic constants in VASP, with no result: 998 s on 16 vCPUs (Intel Xeon)."]}